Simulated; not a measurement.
{"formula": "Nb2Sb2S7", "space_group": "Imm2", "property": "spin–orbit splittings at the band edges", "method": {"name": "r²SCAN with spin–orbit coupling", "program": "dft", "known_error": "In our tests on 11 semiconductors with no atom heavier than tellurium, r²SCAN's split-off energies were typically 5% under the measured ones (in Carrier and Wei, arXiv:cond-mat/0403409), while its gaps are usually too narrow, and its spin splittings have had only one test against measurement (Sakano et al., arXiv:1205.3005)."}, "notes": ["The bands, and so the gap, were made self-consistent with spin–orbit coupling, with no atom moved.", "Coordinates of k are in the reciprocal axes of the conventional cell."], "caution": "The crystal's structure or ground state is in some doubt; see the notes after the results.", "values": {"r²SCAN_gap_without_the_coupling_eV": 0.51, "r²SCAN_gap_with_the_coupling_eV": 0.49, "valence_top_at": "near k = (0.31, 0, 0)", "conduction_bottom_at": "zone-boundary point k = (0, 1, 0)", "valence_spin_splitting_meV": 24, "conduction_spin_splitting_meV": 0, "conduction_spin_splitting_coefficient_α_eV_Å": 0.12}, "structure": {"cell": {"a": 3.491, "b": 13.279, "c": 12.044}, "sites": [["Nb", "2a", 0, 0, 0], ["Nb", "2b", 0, 0.5, 0.2544], ["Sb", "4d", 0, 0.201, 0.5267], ["S", "2a", 0, 0, 0.5938], ["S", "4d", 0, 0.1147, 0.8455], ["S", "4d", 0, 0.3078, 0.1728], ["S", "4d", 0, 0.39, 0.5839]], "relaxed_in": "r²SCAN+rVV10", "starting_structure": "a calculated one from the Alexandria database"}, "ground_state": {"method": "r²SCAN+rVV10", "program": "dft", "energy_above_hull_meV_per_atom": 98, "magnetic_order": "none"}, "notes_on_the_results": {"notes": ["Without the coupling, neither edge is a threefold level that lies clear of the other bands, so no split-off energy is given.", "Spins at the valence edge: the band's two branches lie 24 meV apart, with their spins along [0 1 0]. The edge is a valley away from the k-points at which time reversal makes them meet, so it has no linear coefficient. Of such points the band comes nearest to the edge at the zone-boundary point k = (0.5, 0.5, 0), 120 meV lower, near which its branches part by 2αk, with α of 0.13 eV Å roughly along [3 1 0], 0.08 along [0 0 1], and next to nothing at right angles to both.", "Spins at the conduction edge: the band's two branches lie within 1 meV of each other. Near the zone-boundary point k = (0, 1, 0) they part by 2αk, with a linear coefficient α of 0.12 eV Å along [0 1 0], under 0.05 along [1 0 0], and next to nothing at right angles to both. The spins mix Rashba's pattern with Dresselhaus's. Their component along any one axis makes up at most 87% of their squared length, with each direction of k weighted by its splitting squared. Rashba's pattern makes up 16% of the spins' squared length, with the same weights.", "The remaining notes are on the crystal's structure and ground state.", "In r²SCAN+rVV10, a gap as narrow as this crystal's is often half the real one, or less."]}, "run_times": {"this_property": ["r²SCAN single point, 2 runs (11 atoms): 8 s (48 k-points) and 16 s (135 k-points) on 4 vCPUs (AMD EPYC).", "r²SCAN single point with band energies (11 atoms, 81 k-points, bands at 101 k-points): 12 s on 16 vCPUs (AMD EPYC).", "r²SCAN single point with band energies, 2 runs (11 atoms, 81 k-points): 16 s (bands at 11 k-points) and 29 s (bands at 39 k-points) on 4 vCPUs (AMD EPYC).", "r²SCAN+SOC single point with band energies (11 atoms, 81 k-points, with a search for the band edges over many further k-points): 33 s on 16 vCPUs (AMD EPYC).", "Together these used 17 vCPU-minutes."]}}